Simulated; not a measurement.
{"formula": "Ca2RhCuGa", "space_group": "Imm2", "property": "Bader charges", "method": {"name": "r²SCAN, with Bader's analysis of the density", "program": "our DFT code", "known_error": "In our tests on over 100 crystals, our DFT code's and VASP's mean charges of an element differed by 0.01 e in the median, and by about 0.3 e at most, in perchlorates, where our DFT code's match a calculation with all the electrons."}, "notes": ["A Bader charge is not an oxidation state: in a salt it's usually smaller, and in an alloy it also counts how the atoms share the space.", "Our own script averages the atoms' charges, and gives any maximum of the density on a bond between two like atoms of a non-metal or metalloid to those atoms.", "Electrons between the atoms, as in an electride, count as an atom's unless the density has a maximum there."], "structure": {"cell": {"a": 4.177, "b": 9.024, "c": 5.445}, "sites": [["Ca", "4d", 0, 0.305, 0], ["Rh", "2a", 0, 0, 0.253], ["Cu", "2a", 0, 0, 0.7477], ["Ga", "2b", 0, 0.5, 0.5088]], "relaxed_in": "r²SCAN", "starting_structure": "a calculated one from the Open Quantum Materials Database"}, "values": {"mean_charges_e": {"Ca": 1.32, "Rh": -1.48, "Cu": -0.76, "Ga": -0.41}, "mean_basin_volumes_Å3": {"Ca": 14.6, "Rh": 28.5, "Cu": 21.7, "Ga": 23.2}}, "ground_state": {"method": "r²SCAN", "program": "our DFT code", "energy_above_hull_meV_per_atom": 7, "magnetic_order": "none"}, "run_times": {"this_property": ["Our DFT code, r²SCAN single point with Bader charges (5 atoms, 864 k-points): 34 s on 4 vCPUs (AMD EPYC)."]}}